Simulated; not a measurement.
{"formula": "MgNi3C", "space_group": "Pm-3m", "property": "relaxed structure and ground state", "method": {"name": "revPBE", "program": "dft", "in_general": "The crystal is relaxed with density functional theory in a plane-wave PAW code, using revPBE, a GGA functional, with spin. DFT starts from a learned potential's guess (PET-MAD or PET-OMat) where that lies near the starting structure, and from the starting structure too where the guess goes far. A few collinear magnetic orders are tried wherever a moment survives, and the relaxation keeps the starting symmetry unless such an order lowers it. All this is at 0 K, for perfectly ordered crystals, without zero-point energy, spin–orbit coupling, a Hubbard U or long-range dispersion forces."}, "structure": {"cell": {"a": 3.843}, "sites": [["Mg", "1a", 0, 0, 0], ["Ni", "3c", 0, 0.5, 0.5], ["C", "1b", 0.5, 0.5, 0.5]], "relaxed_in": "revPBE", "starting_structure": "a calculated one from the Materials Project", "before_relaxation": {"space_group": "Pm-3m", "cell": {"a": 3.784}, "sites": [["Mg", "1a", 0, 0, 0], ["Ni", "3c", 0, 0.5, 0.5], ["C", "1b", 0.5, 0.5, 0.5]]}}, "values": {"volume_Å3_per_atom": 11.35, "density_g_per_cm3": 6.22, "formation_energy_eV_per_atom": -0.116, "band_gap_eV": 0.0, "magnetic_order": "none"}, "notes_on_the_results": {"notes": ["Relaxed MgNi₃C: space group Pm-3m, 5 atoms in the primitive cell, 11.35 Å³ per atom, 6.22 g/cm³", "Neighbours: Mg has 12 Ni at 2.72 Å [cuboctahedron]. Ni has 2 C at 1.92 Å (180° apart), 4 Mg at 2.72 Å and 8 Ni at 2.72 Å. C has 6 Ni at 1.92 Å [CNi₆ octahedron]. The shortest Mg–Mg distance is 3.84 Å.", "Formation energy: −0.116 eV per atom, from hcp Mg (space group P6_3/mmc), ferromagnetic fcc Ni (space group Fm-3m) and graphite (space group P6_3/mmc).", "Magnetism: no moments. No lower state came from starting with parallel or opposed spins.", "Band gap (revPBE): none, so it is a metal. The density of states at the Fermi level, averaged over about 0.1 eV, is 1.11 per eV per atom."]}, "run_times": {"this_calculation": ["revPBE single point, 12 runs: from 3 s (5 atoms, 9×9×9 k-mesh, light settings) to 23 s (10 atoms, 432 k-points, spin-polarised, light settings) on 4 vCPUs, summing to 79 s.", "revPBE relaxation (5 atoms, 686 k-points, 6 steps): 13 s on 4 vCPUs (Intel Xeon).", "revPBE single point with band energies (5 atoms, 686 k-points, bands at 140 k-points): 5 s on 4 vCPUs (AMD EPYC).", "Together these used 6.5 vCPU-minutes."]}}